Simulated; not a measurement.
{"formula": "Y6Sb2As3Te", "space_group": "C2/m", "property": "relaxed structure and formation energy", "method": {"name": "r²SCAN+rVV10", "program": "dft"}, "notes": ["A learned potential took the relaxation's first steps, and DFT finished it. No distortion of lower symmetry was looked for, except any that an order of spins or orbitals brings, so the crystal may be unstable against one.", "The values with spin–orbit coupling rest on a further run, with no atom moved. All the others leave it out.", "The hull is built from a list of measured and predicted phases of these elements, in the same method. Most of those were relaxed by a learned potential and then loosely by DFT, which in a few left the potential's cell as it was.", "In our tests the cohesive energies of 22 transition metals missed by 0.4 eV per atom on average, and a compound carries its elements' errors in proportion.", "The states at the Fermi level are averaged over about 0.1 eV.", "A label such as Y1 counts that element's sites, in the structure's order.", "The formation energy is relative to hcp Y (ferromagnetic in r²SCAN+rVV10, unlike the real metal; the moments lower that metal by about 40 meV per Y atom), rhombohedral Sb, grey As and trigonal Te.", "Our list of phases has no other structure of this formula, so none was compared."], "values": {"formation_energy_eV_per_atom": -1.674, "energy_above_hull_meV_per_atom": 9, "cohesive_energy_eV_per_atom": 5.29, "band_gap_eV": 0.0, "states_at_fermi_level_per_eV_per_atom": 0.18, "unenhanced_sommerfeld_coefficient_mJ_per_K2_per_mol_of_atoms": 0.43, "density_g_per_cm3": 5.83, "volume_Å3_per_atom": 26.8, "magnetic_order": "none", "formation_energy_with_spin_orbit_eV_per_atom": -1.674, "band_gap_with_spin_orbit_eV": 0.0, "states_at_fermi_level_with_spin_orbit_per_eV_per_atom": 0.18, "dimensions_of_bonding": 3, "is_polar": false, "nearest_neighbours_Å": {"Y–As": 2.88, "Y–Sb": 3.05, "Y–Te": 3.11}, "neighbours": {"Y1": "3 As at 2.94 Å and 3 Sb at 3.07 Å", "Y2": "3 As (1 at 2.90 and 2 at 2.92 Å), 2 Sb at 3.06 Å and 1 Te at 3.11 Å [YAs₃Te, with angles of 89, 92, 94 and 177°]", "Y3": "3 As (2 at 2.88 and 1 at 2.90 Å), 1 Sb at 3.05 Å and 2 Te at 3.11 Å", "Sb": "6 Y (1 at 3.05, 2 at 3.06 and 3 at 3.07 Å) [octahedron, angles 86 to 95°]", "As1 and As2": "6 Y at 2.88 to 2.94 Å [AsY₆ octahedron, angles 86 to 95°]", "Te": "6 Y at 3.11 Å [TeY₆ octahedron, angles 85 to 95°]"}, "shortest_distances_of_other_pairs_Å": {"Y–Y": 3.93}, "lowest_mixture_of_other_formulas": [{"formula": "Y4As3Te", "space_group": "P6_3/mmc", "share_of_atoms": 0.4, "formation_energy_eV_per_atom": -1.823, "structure_is_by_analogy": true}, {"formula": "Y6Sb5Te", "space_group": "C2/m", "share_of_atoms": 0.4, "formation_energy_eV_per_atom": -1.47, "structure_is_from": "Alexandria"}, {"formula": "YAs", "space_group": "Fm-3m", "share_of_atoms": 0.2, "formation_energy_eV_per_atom": -1.831, "structure_is_from": "the Materials Project"}], "energy_above_that_mixture_meV_per_atom": 9}, "structure": {"cell": {"a": 18.494, "b": 4.215, "c": 8.496, "beta": 103.83}, "sites": [["Y", "4i", 0.1635, 0, 0.0924], ["Y", "4i", 0.1731, 0, 0.5755], ["Y", "4i", 0.4961, 0, 0.7668], ["Sb", "4i", 0.3342, 0, 0.1683], ["As", "2a", 0, 0, 0], ["As", "4i", 0.3347, 0, 0.6663], ["Te", "2c", 0, 0, 0.5]], "relaxed_in": "r²SCAN+rVV10", "before_relaxation": {"source": "a calculated one from the Alexandria database", "space_group": "C2/m", "cell": {"a": 18.572, "b": 4.232, "c": 8.549, "beta": 103.93}, "sites": [["Y", "4i", 0.1632, 0, 0.0926], ["Y", "4i", 0.1728, 0, 0.5745], ["Y", "4i", 0.4961, 0, 0.7668], ["Sb", "4i", 0.3339, 0, 0.1682], ["As", "2a", 0, 0, 0], ["As", "4i", 0.3345, 0, 0.6666], ["Te", "2c", 0, 0, 0.5]]}}, "notes_on_the_results": {"notes": ["Through its 3 As, Y1 shares edges with 3 Y, and corners with 9 Y (Y–As–Y 91 to 180°). Through its 3 As and 1 Te, Y2 shares edges with 5 Y, and corners with 10 Y (Y–As/Te–Y 91 to 180°). Through its 3 As and 2 Te, Y3 shares edges with 8 Y, and corners with 9 Y (Y–As/Te–Y 92 to 180°). That count leaves out Sb.", "No lower state came from starting with parallel spins."], "on_the_method": {"known_error": "On compounds with a large volume per atom in our tests, it missed measured formation enthalpies by 0.06 eV per atom and volumes by 1.7% on average. Its competing phases and elements may have used any of our builds. Put on one zero, their energies agreed within 0.13 meV per atom in nine of ten, but about one magnetic run in fifty ended in another state."}}, "run_times": {"relaxation_and_ground_state": ["The learned potential PET-MAD, first guess at the structure, which DFT may not use (12 atoms): 13 s on 4 vCPUs (AMD EPYC).", "r²SCAN+rVV10 single point (12 atoms, 36 k-points, spin-polarised): 25 s on 4 vCPUs (AMD EPYC).", "r²SCAN+rVV10 single point, 4 runs (12 atoms): from 6 s (120 k-points, light settings) to 14 s (288 k-points) on 16 vCPUs (AMD EPYC), summing to 41 s.", "r²SCAN+rVV10 relaxation (12 atoms, 135 k-points, 5 steps): 16 s on 16 vCPUs (AMD EPYC).", "r²SCAN+rVV10 single point with band energies (12 atoms, 160 k-points, bands at 225 k-points): 22 s on 16 vCPUs (AMD EPYC).", "r²SCAN+rVV10 single point with density of states (12 atoms, 80 k-points, 640-point k-mesh for the density of states): 18 s on 16 vCPUs (AMD EPYC).", "r²SCAN+rVV10+SOC single point with density of states (12 atoms, 80 k-points, 640-point k-mesh for the density of states): 64 s on 16 vCPUs (AMD EPYC).", "Together these used 45 vCPU-minutes."]}}